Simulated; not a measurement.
{"formula": "TiFeIr6", "space_group": "P4/mmm", "property": "Mössbauer parameters", "of": {"nucleus": "193Ir"}, "method": {"name": "r²SCAN", "program": "dft", "known_error": "These runs use the DFT code's usual PAW data, as the ground state did."}, "notes": ["The hyperfine field rests on the calculated magnetic order, leaves out its orbital and dipolar parts, which can be as large, and isn't given as a value. It has hardly been tested at this nucleus, and may be several times off.", "Spin–orbit coupling is left out, which can move the gradients at and beside Ir. In our tests it moved some heavy elements' by next to nothing, and Bi's in Bi₂Se₃ by over half.", "The gradients are those of the magnetic state, whose order, uneven filling of the orbitals or slight distortion can give a site a gradient or an asymmetry that the structure's symmetry forbids.", "A range runs over a site's atoms, which the magnetic state makes differ.", "The remaining notes are on the crystal's structure and ground state.", "r²SCAN puts the magnetic metals Cr, Fe and Co too low in energy beside many of their compounds, so one that has been made can seem unstable, most of all where that element is among its competing phases.", "r²SCAN can give a metal moments that are too large, or that the real one lacks, and can choose the wrong order."], "structure": {"cell": {"a": 5.422, "c": 3.825}, "sites": [["Ti", "1a", 0, 0, 0], ["Fe", "1c", 0.5, 0.5, 0], ["Ir", "2f", 0, 0.5, 0], ["Ir", "4k", 0.254, 0.254, 0.5]], "relaxed_in": "r²SCAN", "starting_structure": "a calculated one from the Alexandria database"}, "values": {"sites": {"Ir1": {"isomer_shift_mm_per_s": {"from": 0.54, "to": 0.57}, "quadrupole_splitting_mm_per_s": {"from": -1.17, "to": 0.87}, "Vzz_1e21_V_per_m2": {"from": -6.98, "to": 5.49}, "asymmetry": {"from": 0.37, "to": 0.74}, "contact_hyperfine_field_T": null}, "Ir2": {"isomer_shift_mm_per_s": 0.56, "quadrupole_splitting_mm_per_s": -0.68, "Vzz_1e21_V_per_m2": -4.37, "asymmetry": 0.28, "Vzz_axis": "at right angles to c", "contact_hyperfine_field_T": null}}, "mean_isomer_shift_mm_per_s": 0.56}, "ground_state": {"method": "r²SCAN", "program": "dft", "energy_above_hull_meV_per_atom": 19, "magnetic_order": "antiferromagnetic"}, "notes_on_the_results": {"notes": ["The parameters are for atoms at rest. Velocities are for the γ ray of 73 keV. The splitting has the sign of eQVzz, for the ground level's tabulated quadrupole moment Q of +751 mb (Stone, IAEA, INDC(NDS)-0833, 2021). A site's number counts its element's sites in the structure's order.", "At Ir1 the calculation gives a contact hyperfine field of size 0.0 to 27.8 T.", "At Ir2 the calculation gives a contact hyperfine field of size 11.4 T.", "By Löwdin's projections in the DFT code, Ir1's d orbitals hold 7.93 electrons, and dxy + dx²−y² − (dxz + dyz)/2 − dz² is +0.09, with z along the axis of Vzz; Ir2's d orbitals hold 7.94 electrons, and dxy + dx²−y² − (dxz + dyz)/2 − dz² is +0.10, with z along the axis of Vzz. These counts move charge from anions to cations, so they compare only between sites with like neighbours, and to about 0.03 electron. A positive imbalance makes Vzz more positive, but uneven p orbitals, which aren't counted, often outweigh it.", "The isomer shift is against Ir metal, from the density at the nucleus by a straight line that is fitted to the measured shifts of 7 sites. So few sites make the known error itself unsure, and five of them are complex ions, which we calculated in salts of our own choice."]}, "run_times": {"this_property": ["r²SCAN single point with electric field gradients (16 atoms, 840 k-points, spin-polarised): 3.4 min on 16 vCPUs (Intel Xeon).", "r²SCAN single point with electric field gradients on a coarser k-mesh as a check (16 atoms, 420 k-points, spin-polarised): 94 s on 16 vCPUs (Intel Xeon).", "r²SCAN single point (16 atoms, 448 k-points, spin-polarised): 75 s on 16 vCPUs (AMD EPYC).", "Together these used 99 vCPU-minutes."]}}